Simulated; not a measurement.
{"formula": "ScTiPd4", "space_group": "Cmcm", "property": "Bader charges", "method": {"name": "r²SCAN, with Bader's analysis of the density", "program": "our DFT code", "known_error": "In our tests on over 100 crystals, our DFT code's and VASP's mean charges of an element differed by 0.01 e in the median, and by about 0.3 e at most, in perchlorates, where our DFT code's match a calculation with all the electrons."}, "notes": ["Sites are numbered by element in the order of the structure's list, and are given only where an element's atoms differ by 0.05 e or more.", "A Bader charge is not an oxidation state: in a salt it's usually smaller, and in an alloy it also counts how the atoms share the space.", "Our own script averages the atoms' charges, and gives any maximum of the density on a bond between two like atoms of a non-metal or metalloid to those atoms.", "Electrons between the atoms, as in an electride, count as an atom's unless the density has a maximum there."], "values": {"mean_charges_e": {"Sc": 1.63, "Ti": 1.5, "Pd": -0.78}, "charges_of_unlike_sites_e": {"Pd1": -0.83, "Pd2": -0.62, "Pd3": -0.85}, "mean_basin_volumes_Å3": {"Sc": 10.1, "Ti": 10.1, "Pd": 18.6}}, "structure": {"cell": {"a": 4.084, "b": 12.259, "c": 7.551}, "sites": [["Sc", "4c", 0, 0.1836, 0.25], ["Ti", "4c", 0, 0.4796, 0.25], ["Pd", "4a", 0, 0, 0], ["Pd", "4c", 0, 0.8395, 0.25], ["Pd", "8f", 0, 0.3426, 0.5154]], "relaxed_in": "r²SCAN", "starting_structure": "a calculated one from the Alexandria database"}, "ground_state": {"method": "r²SCAN", "program": "our DFT code", "energy_above_hull_meV_per_atom": 45, "magnetic_order": "none"}, "run_times": {"this_property": ["Our DFT code, r²SCAN single point with Bader charges (12 atoms, 480 k-points): 24 s on 16 vCPUs (Intel Xeon)."]}}